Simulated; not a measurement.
{"formula": "CdAl2Te2Se2", "space_group": "P1", "property": "relaxed structure and formation energy", "method": {"name": "r²SCAN+rVV10", "program": "dft"}, "notes": ["A learned potential took the relaxation's first steps, and DFT finished it. No distortion of lower symmetry was looked for, except any that an order of spins or orbitals brings, so the crystal may be unstable against one.", "The values with spin–orbit coupling rest on a further run, with no atom moved. All the others leave it out.", "The hull is built from a list of measured and predicted phases of these elements, in the same method. Most of those were relaxed by a learned potential and then loosely by DFT, which in a few left the potential's cell as it was.", "A label such as Al1 counts that element's sites, in the structure's order.", "The formation energy is relative to hcp Cd, fcc Al, trigonal Te and trigonal Se.", "Our list of phases has no other structure of this formula, so none was compared.", "The gap in r²SCAN+rVV10 is typically 20 to 30% too narrow, by our tests."], "values": {"formation_energy_eV_per_atom": -0.74, "energy_above_hull_meV_per_atom": 18, "cohesive_energy_eV_per_atom": 3.49, "band_gap_eV": 2.22, "gap_is_direct": false, "least_direct_gap_eV": 2.31, "density_g_per_cm3": 4.75, "volume_Å3_per_atom": 28.93, "magnetic_order": "none", "formation_energy_with_spin_orbit_eV_per_atom": -0.734, "band_gap_with_spin_orbit_eV": 2.16, "least_direct_gap_with_spin_orbit_eV": 2.16, "dimensions_of_bonding": 3, "is_polar": true, "nearest_neighbours_Å": {"Al–Se": 2.41, "Al–Te": 2.62, "Cd–Se": 2.67}, "neighbours": {"Cd": "2 Se at 2.67 Å and 2 Te at 2.81 Å [CdSe₂Te₂ tetrahedron, angles 105 to 112°]", "Al1 and Al2": "2 Se at 2.41 Å and 2 Te at 2.62 Å [AlSe₂Te₂ tetrahedron, angles 100 to 119°]", "Te1 and Te2": "2 Al at 2.62 Å and 1 Cd at 2.81 Å", "Se1 and Se2": "2 Al at 2.41 Å (111° apart) and 1 Cd at 2.67 Å"}, "shortest_distances_of_other_pairs_Å": {"Al–Al": 3.98}, "lowest_mixture_of_other_formulas": [{"formula": "Al2TeSe2", "space_group": "I4_1md", "share_of_atoms": 0.714, "formation_energy_eV_per_atom": -0.854, "structure_is_by_analogy": true}, {"formula": "CdTe", "space_group": "F-43m", "share_of_atoms": 0.286, "formation_energy_eV_per_atom": -0.517, "structure_is_from": "the Materials Project"}], "energy_above_that_mixture_meV_per_atom": 18}, "structure": {"cell": {"a": 5.953, "b": 6.022, "c": 6.965, "alpha": 114.32, "beta": 114.47, "gamma": 90.21}, "sites": [["Cd", "1a", 0, 0, 0], ["Al", "1a", 0.5025, 0.4677, 0.0066], ["Al", "1a", 0.7276, 0.2385, 0.5041], ["Te", "1a", 0.1347, 0.5877, 0.7221], ["Te", "1a", 0.8833, 0.8513, 0.2861], ["Se", "1a", 0.3962, 0.3838, 0.2713], ["Se", "1a", 0.5955, 0.1207, 0.7388]], "relaxed_in": "r²SCAN+rVV10", "before_relaxation": {"source": "a calculated one from the Open Quantum Materials Database", "space_group": "P1", "cell": {"a": 6.052, "b": 6.091, "c": 7.028, "alpha": 114.3, "beta": 114.73, "gamma": 90.15}, "sites": [["Cd", "1a", 0, 0, 0], ["Al", "1a", 0.502, 0.4668, 0.0038], ["Al", "1a", 0.728, 0.2384, 0.5026], ["Te", "1a", 0.133, 0.587, 0.7193], ["Te", "1a", 0.8822, 0.8504, 0.2859], ["Se", "1a", 0.3968, 0.3847, 0.2701], ["Se", "1a", 0.5937, 0.1195, 0.7353]]}}, "notes_on_the_results": {"notes": ["Through its 2 Te and 2 Se, Cd shares corners with 8 Al. Through its 2 Te and 2 Se, each Al shares corners with 4 Cd and 4 Al (Al–Se/Te–Al 108 to 111°).", "No moments survive from a start with parallel spins.", "The band gap is indirect, from a point near k = (−0.02, 0.33, 0.13) to Γ. The least direct gap lies at Γ. Here k is in the reciprocal axes of the conventional cell."], "on_the_method": {"known_error": "On compounds with a large volume per atom in our tests, it missed measured formation enthalpies by 0.06 eV per atom and volumes by 1.7% on average. Its competing phases and elements may have used any of our builds. Put on one zero, their energies agreed within 0.13 meV per atom in nine of ten, but about one magnetic run in fifty ended in another state."}}, "run_times": {"relaxation_and_ground_state": ["The learned potential PET-MAD, first guess at the structure, which DFT may not use (7 atoms): 8 s on 4 vCPUs (AMD EPYC).", "r²SCAN+rVV10 single point, 2 runs (7 atoms): 12 s (36 k-points) and 39 s (48 k-points, spin-polarised) on 4 vCPUs (Intel Xeon).", "r²SCAN+rVV10 single point (7 atoms, 216 k-points): 21 s on 16 vCPUs (Intel Xeon).", "r²SCAN+rVV10 relaxation (7 atoms, 48 k-points, 6 steps): 19 s on 16 vCPUs (Intel Xeon).", "r²SCAN+rVV10 single point with band energies (7 atoms, 4×4×4 k-mesh, bands at 197 k-points): 14 s on 16 vCPUs (Intel Xeon).", "r²SCAN+rVV10 single point with band energies (7 atoms, 4×4×4 k-mesh, bands at 37 k-points): 22 s on 4 vCPUs (Intel Xeon).", "r²SCAN+rVV10+SOC single point with band energies (7 atoms, 36 k-points, bands at 10 k-points): 17 s on 16 vCPUs (Intel Xeon).", "Together these used 24 vCPU-minutes."]}}